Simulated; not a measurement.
{"formula": "FeCo4Pt5", "space_group": "Pmmm", "property": "electric field gradients and quadrupole couplings", "method": {"name": "r²SCAN", "program": "dft", "known_error": "These runs use the DFT code's usual PAW data, as the ground state did."}, "notes": ["The gradients are for atoms at rest. Vzz is the tensor's principal value of largest size. A coupling is the size of eQVzz/h, for the isotope's tabulated quadrupole moment Q (Stone, IAEA, INDC(NDS)-0833, 2021). A site's number counts its element's sites in the structure's order.", "Spin–orbit coupling is left out, which can move the gradients at and beside Pt. In our tests it moved some heavy elements' by next to nothing, and Bi's in Bi₂Se₃ by over half.", "The gradients are those of the magnetic state, whose order, uneven filling of the orbitals or slight distortion can give a site a gradient or an asymmetry that the structure's symmetry forbids. Where it makes a site's atoms differ, the largest is given. An NQR line leaves out the hyperfine field of that order, which would split it.", "The remaining notes are on the crystal's structure and ground state.", "r²SCAN puts the magnetic metals Cr, Fe and Co too low in energy beside many of their compounds, so one that has been made can seem unstable, most of all where that element is among its competing phases.", "r²SCAN can give a metal moments that are too large, or that the real one lacks, and can choose the wrong order."], "caution": "Some of these results are doubtful; see the notes after them.", "structure": {"cell": {"a": 2.689, "b": 3.722, "c": 13.463}, "sites": [["Fe", "1a", 0, 0, 0], ["Co", "2q", 0, 0, 0.2033], ["Co", "2q", 0, 0, 0.4024], ["Pt", "1h", 0.5, 0.5, 0.5], ["Pt", "2t", 0.5, 0.5, 0.1017], ["Pt", "2t", 0.5, 0.5, 0.3009]], "relaxed_in": "r²SCAN", "starting_structure": "a calculated one from the Alexandria database"}, "values": {"sites": {"Fe": {"Vzz_1e21_V_per_m2": -1.51, "asymmetry": 0.58}, "Co1": {"Vzz_1e21_V_per_m2": -4.89, "asymmetry": 0.55, "isotope": "59Co", "quadrupole_coupling_size_MHz": 49.6, "highest_NQR_line_MHz": 10.3}, "Co2": {"Vzz_1e21_V_per_m2": -4.79, "asymmetry": 0.34, "isotope": "59Co", "quadrupole_coupling_size_MHz": 48.6, "highest_NQR_line_MHz": 10.3}, "Pt1": {"Vzz_1e21_V_per_m2": 7.32, "asymmetry": 0.3, "Vzz_axis": "along b"}, "Pt2": {"Vzz_1e21_V_per_m2": 7.87, "asymmetry": 0.17, "Vzz_axis": "along b"}, "Pt3": {"Vzz_1e21_V_per_m2": 7.54, "asymmetry": 0.04, "Vzz_axis": "along b"}}}, "ground_state": {"method": "r²SCAN", "program": "dft", "energy_above_hull_meV_per_atom": 19, "magnetic_order": "ferromagnetic"}, "notes_on_the_results": {"notes": ["By Löwdin's projections in the DFT code, Pt1's d orbitals hold 9.02 electrons, and dxy + dx²−y² − (dxz + dyz)/2 − dz² is −0.06, with z along the axis of Vzz; Pt2's d orbitals hold 9.05 electrons, and dxy + dx²−y² − (dxz + dyz)/2 − dz² is −0.06, with z along the axis of Vzz; Pt3's d orbitals hold 9.03 electrons, and dxy + dx²−y² − (dxz + dyz)/2 − dz² is −0.06, with z along the axis of Vzz. These counts move charge from anions to cations, so they compare only between sites with like neighbours, and to about 0.03 electron. A positive imbalance makes Vzz more positive, but uneven p orbitals, which aren't counted, often outweigh it.", "The gradient at Pt1, Pt2 and Pt3 is what is left of large parts that cancel.", "At Fe, Co1 and Co2, a coarser mesh of k-points may change the gradient by up to a quarter, or by 0.04 × 10²¹ V/m² where it is small.", "We haven't compared a gradient at Pt1, Pt2 and Pt3 with measurement, so the known error doesn't cover it."]}, "run_times": {"this_property": ["r²SCAN single point with electric field gradients (10 atoms, 2,816 k-points, spin-polarised): 3.5 min on 16 vCPUs (Intel Xeon).", "r²SCAN single point with electric field gradients on a coarser k-mesh as a check (10 atoms, 1,404 k-points, spin-polarised): 54 s on 16 vCPUs (Intel Xeon).", "r²SCAN single point (10 atoms, 672 k-points, spin-polarised): 63 s on 16 vCPUs (AMD EPYC).", "Together these used 88 vCPU-minutes."]}}